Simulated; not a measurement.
{"formula": "Hf3Co2IrGa3", "space_group": "P-62m", "property": "orbital make-up of the electronic states", "method": {"name": "r²SCAN, with Löwdin's projections of the states", "program": "our DFT code", "known_error": "In our tests on 61 crystals, our DFT code and VASP agreed within 0.05 eV on a centre and 1 point on a share nine times in ten, but another choice of orbitals often changes a share by 10 to 60% of itself, and typically moves a centre by 0.1 eV, or by 0.3 for an early metal's d and 0.7 for a metal's p."}, "notes": ["Our DFT code projects the states on free atoms' orbitals, made orthogonal by Löwdin's method, and our own script averages over energy, so counts and shares are approximate.", "A shell's centre is the mean energy of the middle 80% of its filled states, over all its element's atoms, and its marks are the means around their 10% and 90% points. Its count includes its share of the bonds, so a formally empty shell has one too.", "Energies are from the Fermi level, and states are counted down to −12 eV, or −17 for Hf 5d, Ga 4s and Ga 4p. A shell may have gaps between its marks, so its centre is a mean and needn't be a level. Weight in a distant band can pull a mark far out, and the centre too.", "Densities of states are of both spins, and are converged to about 5%, except beside narrow peaks and in dips. Those at the Fermi level are averaged over about 0.1 eV, so beside a steep edge they take in its tail.", "The rest of the states lies in shells that aren't named, such as most elements' outer s, or in no orbital, as between the atoms. Most metals' empty p shells aren't projected on, so their neighbours' counts and shares take in part of that weight.", "These states are calculated without spin–orbit coupling, which would split Hf 5d and Ir 5d.", "The remaining notes are on the crystal's structure and ground state.", "r²SCAN puts the magnetic metals Cr, Fe and Co too low in energy beside many of their compounds, so one that has been made can seem unstable, most of all where that element is among its competing phases.", "r²SCAN can give a metal moments that are too large, or that the real one lacks, and can choose the wrong order."], "values": {"filled_shells": {"Hf 5d": {"electrons_per_atom": 3.1, "centre_eV": -2.51, "lower_mark_eV": -6.0, "upper_mark_eV": -0.5}, "Co 3d": {"electrons_per_atom": 7.8, "centre_eV": -1.93, "lower_mark_eV": -3.2, "upper_mark_eV": -0.9}, "Ir 5d": {"electrons_per_atom": 8.0, "centre_eV": -3.22, "lower_mark_eV": -5.4, "upper_mark_eV": -1.4}, "Ga 4s": {"electrons_per_atom": 1.1, "centre_eV": -7.22, "lower_mark_eV": -9.3, "upper_mark_eV": -3.1}, "Ga 4p": {"electrons_per_atom": 2.4, "centre_eV": -3.23, "lower_mark_eV": -6.7, "upper_mark_eV": -0.6}}, "states_at_the_fermi_level_per_eV_per_atom": 0.67, "mean_states_per_eV_per_atom_in_ranges_from_the_fermi_level": {"−1.5 to 0 eV": 0.87, "−0.3 to 0 eV": 0.56, "0 to 0.3 eV": 0.46, "0 to 1.5 eV": 0.4}, "shares_at_the_fermi_level_percent": {"Hf 5d": 33, "Ga 4p": 26, "Co 3d": 24, "Ir 5d": 8, "Ga 4s": 1, "the rest": 7}, "states_at_the_fermi_level_per_eV_per_atom_of_its_element": {"Hf 5d": 0.67, "Co 3d": 0.73, "Ir 5d": 0.51, "Ga 4s": 0.019, "Ga 4p": 0.52}}, "structure": {"cell": {"a": 7.07, "c": 3.265}, "sites": [["Hf", "3f", 0.3966, 0, 0], ["Co", "2d", "1/3", "2/3", 0.5], ["Ir", "1a", 0, 0, 0], ["Ga", "3g", 0.7187, 0, 0.5]], "relaxed_in": "r²SCAN", "starting_structure": "a calculated one from the Open Quantum Materials Database"}, "ground_state": {"method": "r²SCAN", "program": "our DFT code", "energy_above_hull_meV_per_atom": 36, "magnetic_order": "ferrimagnetic"}, "notes_on_the_results": {"notes": ["Within 1.5 eV of the Fermi level the density of states, per eV and atom and averaged over about 0.1 eV, is highest (1.77) at −1.40 eV. It stays above half of that from −1.68 to −1.23 eV, which reaches beyond those 1.5 eV. Within 1.5 eV of the Fermi level it is lowest (0.21) at +0.60 eV."]}, "run_times": {"this_property": ["Our DFT code, r²SCAN single point with density of states (9 atoms, 396 k-points, 2,420-point k-mesh for the density of states, spin-polarised): 94 s on 16 vCPUs (AMD EPYC)."]}}